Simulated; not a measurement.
{"formula": "Ca3SeS2", "space_group": "P-3m1", "property": "point defect", "of": {"defect": "Se vacancy"}, "method": {"name": "r²SCAN supercell at one k-point, searched from several starting structures in PBEsol, corrected for its size, and set against HSE06's band edges", "program": "VASP 6.6.1, with our DFT code for the band edges and the permittivity, and pydefect 0.10.1 for the correction", "known_error": "Seven anion vacancies' levels were 0.6 eV from measured ones on average; formation energies were 0.5 eV off for Schottky and Frenkel pairs, nearly all in halides, and a like calculation of neutral oxygen vacancies was 0.8 eV off."}, "notes": ["Charges from +2 to 0 were calculated, in a supercell of 54 atoms whose images lie 12.2 Å apart. There, at one mean-value k-point, away from Γ, VASP relaxed seven defect structures with PBEsol, and then, with r²SCAN, the best at each charge that the defect held. A relaxation stops, often at its first step in the second functional, once it is predicted to gain under 4 meV more in the first or 8 meV in the second, and that gain is counted. One that runs out of steps may have up to 50 meV left. The size correction (after Kumagai and Oba) uses a static permittivity of 10.9 to 11.0 by axis.", "The remaining notes are on the crystal's structure and ground state.", "The gap in r²SCAN is typically 20 to 30% too narrow, by our tests."], "caution": "Some of these results are doubtful; see the notes after them.", "structure": {"cell": {"a": 4.083, "c": 10.008}, "sites": [["Ca", "1a", 0, 0, 0], ["Ca", "2d", "1/3", "2/3", 0.3255], ["Se", "1b", 0, 0, 0.5], ["S", "2d", "1/3", "2/3", 0.8372]], "relaxed_in": "r²SCAN", "starting_structure": "a calculated one from the Open Quantum Materials Database"}, "values": {"host_band_gap_eV": 3.11, "stable_charges": [2, 1, 0], "further_charges_may_be_stable": true, "transition_levels": [{"charges": "+2/+1", "above_valence_band_eV": 1.52, "below_conduction_band_eV": 1.59}, {"charges": "+1/0", "above_valence_band_eV": 2.58, "below_conduction_band_eV": 0.53}], "formation_energy_with_fermi_level_at_valence_band_top_eV": {"+2": -3.75, "+1": -2.23, "0": 0.35}, "formation_energy_with_fermi_level_in_mid_gap_eV": -0.67, "growth_for_these_energies": {"favours_the_defect": "most", "chemical_potentials_from_elements_at_0_K_eV": {"Se": -4.65}, "in_equilibrium_with": ["the phases into which the crystal would decompose, in its place", "elemental Ca", "solid CaSe from the Materials Project"]}, "opposite_growth": {"chemical_potentials_from_elements_at_0_K_eV": {"Se": 0.0}, "in_equilibrium_with": ["the phases into which the crystal would decompose, in its place", "elemental Se"], "adds_to_formation_energy_eV": 4.65}, "unpaired_electrons": {"+2": 0, "+1": 1, "0": 0}, "capture_of_a_carrier": {"charge_before": 2, "captures": "electron", "zero_phonon_line_eV": 1.59, "relaxation_energy_eV": 0.53, "mean_phonon_energy_meV": 26, "huang_rhys_factor": 20.6, "classical_barrier_to_nonradiative_capture_eV": 0.52, "emission_peak_if_radiative_eV": 1.06, "emission_width_at_300_K_eV": 0.41}}, "ground_state": {"method": "r²SCAN", "program": "our DFT code", "energy_above_hull_meV_per_atom": 7, "magnetic_order": "none"}, "notes_on_the_results": {"notes": ["Aligned by the mean electrostatic potential, HSE06's valence-band top lies 0.34 eV below r²SCAN's, and its conduction-band bottom 0.21 eV above r²SCAN's, whose gap is 2.57 eV with the supercell's settings. Unless it is said below, a deep level stays put while those edges move, so its depth changes by that edge's shift.", "At a charge of +2, its 6 nearest Ca (at first 2.93 Å away) move about 0.2 Å outwards. At a charge of +1, with one unpaired electron and 63% of the atoms' spin on six Ca, its 6 nearest Ca (at first 2.93 Å away) move about 0.05 Å outwards. At a charge of 0, its 6 nearest Ca (at first 2.93 Å away) move about 0.05 Å inwards.", "These energies put the crystal 7 meV per atom above its competing phases of other formulas, which is within the functional's error, so it is taken as level with them, which narrows the chemical potentials' range or fixes them.", "At a charge of +2 the defect can capture an electron from the conduction-band bottom, which frees 1.59 eV. The atoms then move, by 2.6 amu^½ Å in mass-weighted distance, and give 0.53 eV to phonons, so the emission peaks at 1.06 eV. Of that relaxation, 0.21 eV is the correction for the cell's size, mostly for the ions' polarisation beyond it. The motion and its forces are only those within the cell. By the forces that set off that motion, the phonons' mean energy is 26 meV, and so the Huang–Rhys factor is 21. That makes the band 0.28 eV wide at half its height in the cold, and 0.41 eV at 300 K. The two states' parabolas cross 0.52 eV up, which is the classical barrier to capture without light. Any error in HSE06's gap passes into these energies. Stiff modes rule the phonons' mean energy, so the Huang–Rhys factor is a lower bound. In our tests in GaN, this method's emission peaks were 0.15 to 0.9 eV too low.", "No run was made at a negative charge, since the search stops where PBEsol shows no level of the defect's own for more electrons, so such a state isn't ruled out.", "With the Fermi level less than 2.23 eV above the valence-band top its energy is below zero, so it would form until it had pushed the Fermi level back.", "HSE06 often makes so wide a gap too narrow, by a few tenths of an eV or, in the widest, by over 2 eV, so levels may lie further from one edge or both than is given, and one just inside the true gap may be missed. The edges' error also passes into the formation energies of charged states, and of those with a shallow or localised carrier."]}, "run_times": {"this_property": ["Our DFT code, r²SCAN single point (6 atoms, 72 k-points): 5 s on 4 vCPUs (Intel Xeon).", "Our DFT code, HSE06 single point (6 atoms, 72 k-points): 17 s on 16 vCPUs (AMD EPYC).", "Our DFT code, r²SCAN single point with band energies (6 atoms, 144 k-points, bands at 4 k-points): 5 s on 4 vCPUs (Intel Xeon).", "Our DFT code, r²SCAN DFPT Γ-point phonons, permittivity and Born charges with their ground state (6 atoms, 72 k-points, further k-points of its own for the field's response): 41 s on 4 vCPUs (Intel Xeon).", "pydefect, finite-size charge corrections, 8 runs: 2 to 3 s each on 4 vCPUs (AMD EPYC), summing to 23 s.", "Its runs, timed or not, include those on the perfect crystal, and any on an element, but not those behind its hull of competing phases."]}}